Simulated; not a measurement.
{"formula": "Zr8Sn2Sb", "space_group": "C2/m", "property": "plasma frequency and Fermi velocity", "method": {"name": "r²SCAN", "program": "The DFT code and BoltzTraP2 26.3.1", "known_error": "In our tests on 28 metals, its plasma frequencies missed the measured ones by 13% in the median and were mostly too high, most of all in the magnets Fe and FeSn, at 1.7 and 2.6 times the measured."}, "notes": ["BoltzTraP2 interpolated the bands from 1886 irreducible k-points. The sums over the Fermi surface are at 300 K, without spin–orbit coupling. The plasma frequency is Drude's, unscreened. All electrons are taken to have one mean free path λ, which isn't calculated. Correlations that make electrons heavier are left out."], "values": {"plasma_frequency_eV": 2.51, "rms_fermi_velocity_1e5_m_per_s": 2.42, "resistivity_times_mean_free_path_1e-16_ohm_m2": 21.2, "lowest_plasma_frequency_eV": 2.08, "highest_plasma_frequency_eV": 2.72, "resistivity_times_mean_free_path_along_best_axis_1e-16_ohm_m2": 17.7, "resistivity_times_mean_free_path_along_worst_axis_1e-16_ohm_m2": 28.8}, "structure": {"cell": {"a": 15.736, "b": 4.526, "c": 7.497, "beta": 111.68}, "sites": [["Zr", "4i", 0.0912, 0, 0.4438], ["Zr", "4i", 0.1785, 0, 0.916], ["Zr", "4i", 0.3521, 0, 0.7944], ["Zr", "4i", 0.4579, 0, 0.2498], ["Sn", "4i", 0.2863, 0, 0.3465], ["Sb", "2a", 0, 0, 0]], "relaxed_in": "r²SCAN", "starting_structure": "a calculated one from the Alexandria database"}, "ground_state": {"method": "r²SCAN", "program": "dft", "energy_above_hull_meV_per_atom": 110, "magnetic_order": "none"}, "notes_on_the_results": {"notes": ["The plasma frequency is 2.72 eV along b, 2.67 along [10−1] and 2.08 at 21° from the normal to the ab plane, with a root mean square of 2.51. On their own k-mesh, these sums have 0.93 states per eV and atom at the Fermi level.", "The resistivity times λ is 17.7 × 10⁻¹⁶ Ω m² along b, 19.9 at 8° from [10−1] and 28.8 at 29° from the normal to the ab plane, with a harmonic mean of 21.2."]}, "run_times": {"this_property": ["r²SCAN single point with band energies, 8 runs (11 atoms, 200 k-points): from 14 s (bands at 86 k-points) to 36 s (bands at 943 k-points) on 16 vCPUs, summing to 3.0 min.", "BoltzTraP2, band interpolation and Boltzmann transport, 4 runs (11 atoms): from 3 s (7 bands, 86 irreducible k-points) to 16 s (8 bands, 1,886 irreducible k-points) on 4 vCPUs (AMD EPYC), summing to 27 s.", "Together these used 49 vCPU-minutes."]}}